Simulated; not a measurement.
{"formula": "Na4LiPu3O12", "space_group": "Im-3m", "property": "band gap", "method": {"name": "HSE06, without phonons or spin–orbit coupling", "program": "dft", "known_error": "We have no test on such magnets, and in our tests on four magnetic dioxides of actinides HSE06 missed the measured gap by 0.3 eV on average."}, "notes": ["Whether the gap is direct is left open, since the calculated cell is nearly 4 copies of a smaller one, whose bands it folds together.", "HSE06 with spin–orbit coupling isn't set up here for magnets.", "Spin–orbit coupling, which is left out, splits a partly filled f shell, and may change this gap markedly.", "The remaining notes are on the crystal's structure and ground state.", "A partly filled 5f shell has several states in r²SCAN, and a calculation can end in one that is up to 0.1 eV per atom above the lowest, with another gap and another ranking of the magnetic orders.", "r²SCAN puts the filled 5f levels of plutonium too high and the empty ones too low, so the real gap may be much wider than r²SCAN's, as it was by 1.5 to 2 eV in our tests of three dioxides.", "The ground state's two gaps alone don't show whether spin–orbit coupling has inverted the bands.", "r²SCAN can choose the wrong magnetic order, or give one to a crystal that really has none."], "caution": "The crystal's structure or ground state is in some doubt; see the notes after the results.", "values": {"band_gap_eV": 2.27, "gap_type": null, "least_direct_gap_eV": null, "band_gap_with_spin_orbit_eV": null}, "structure": {"cell": {"a": 8.325}, "sites": [["Na", "8c", 0.25, 0.25, 0.25], ["Li", "2a", 0, 0, 0], ["Pu", "6b", 0, 0.5, 0.5], ["O", "12d", 0.25, 0, 0.5], ["O", "12e", 0.2747, 0, 0]], "relaxed_in": "r²SCAN", "starting_structure": "a calculated one from the Alexandria database"}, "ground_state": {"method": "r²SCAN", "program": "dft", "energy_above_hull_meV_per_atom": 106, "band_gap_eV": 0.21, "band_gap_with_spin_orbit_eV": 0.1, "magnetic_order": "ferrimagnetic"}, "notes_on_the_results": {"notes": ["The remaining notes are on the crystal's structure and ground state.", "The ground state's moments on plutonium are the spins alone, without the orbital moments that spin–orbit coupling brings. The real moments on plutonium, and their order, may be quite different, or they may vanish.", "In its magnetic order, a distortion shifts atoms by up to 0.06 Å, which is averaged out in the structure that is given."]}, "run_times": {"this_property": ["HSE06 single point with band energies, 2 runs (20 atoms, 3×3×3 k-mesh, bands at 5 k-points, spin-polarised): 2.9 to 4.4 min each on 16 vCPUs (Intel Xeon).", "PBEsol+U single point, 2 runs (20 atoms, 2×2×2 k-mesh, spin-polarised): 11 to 14 s each on 4 vCPUs (Intel Xeon).", "PBEsol+U search for the lowest filling of the orbitals (20 atoms, 2×2×2 k-mesh, spin-polarised, light settings): 56 s on 4 vCPUs (Intel Xeon).", "Together these used 2.0 vCPU-hours."]}}